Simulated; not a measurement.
{"formula": "Ta2WSe2S4", "space_group": "P3m1", "property": "electric field gradients and quadrupole couplings", "method": {"name": "r²SCAN+rVV10", "program": "dft", "known_error": "In our tests on 74 crystals, none a known magnet or with a U, 83 quadrupole couplings lay typically 10% from the measured ones, but small ones can be far off, and in four salts with nearly degenerate d orbitals Fe's Mössbauer splittings were mostly 1.6 to 3 times too large."}, "notes": ["The gradients are for atoms at rest. Vzz is the tensor's principal value of largest size. A coupling is the size of eQVzz/h, for the isotope's tabulated quadrupole moment Q (Stone, IAEA, INDC(NDS)-0833, 2021). A site's number counts its element's sites in the structure's order.", "Spin–orbit coupling is left out, which can move the gradients at and beside Ta and W. In our tests it moved some heavy elements' by next to nothing, and Bi's in Bi₂Se₃ by over half.", "We haven't compared a gradient at W with measurement, so the known error doesn't cover it.", "The gradients are those of the magnetic state, whose order, uneven filling of the orbitals or slight distortion can give a site a gradient or an asymmetry that the structure's symmetry forbids. Where it makes a site's atoms differ, the largest is given. An NQR line leaves out the hyperfine field of that order, which would split it."], "caution": "The crystal's structure or ground state is in some doubt; see the notes after the results.", "structure": {"cell": {"a": 3.317, "c": 19.406}, "sites": [["Ta", "1a", 0, 0, 0], ["Ta", "1b", "1/3", "2/3", 0.3176], ["W", "1a", 0, 0, 0.6449], ["Se", "1b", "1/3", "2/3", 0.5594], ["Se", "1b", "1/3", "2/3", 0.7304], ["S", "1a", 0, 0, 0.2374], ["S", "1a", 0, 0, 0.398], ["S", "1b", "1/3", "2/3", 0.0802], ["S", "1b", "1/3", "2/3", 0.9196]], "relaxed_in": "r²SCAN+rVV10", "starting_structure": "a calculated one from the Alexandria database"}, "values": {"sites": {"Ta1": {"Vzz_1e21_V_per_m2": -16.2, "asymmetry": 0.0, "isotope": "181Ta", "quadrupole_coupling_size_MHz": 1240, "highest_NQR_line_MHz": 266}, "Ta2": {"Vzz_1e21_V_per_m2": -16.2, "asymmetry": 0.0, "isotope": "181Ta", "quadrupole_coupling_size_MHz": 1241, "highest_NQR_line_MHz": 266}, "W": {"Vzz_1e21_V_per_m2": -17.8, "asymmetry": 0.0}, "Se1": {"Vzz_1e21_V_per_m2": -8.74, "asymmetry": 0.0}, "Se2": {"Vzz_1e21_V_per_m2": -9.0, "asymmetry": 0.0}, "S1": {"Vzz_1e21_V_per_m2": -3.32, "asymmetry": 0.0, "Vzz_axis": "along c", "isotope": "33S", "quadrupole_coupling_size_MHz": 5.58, "highest_NQR_line_MHz": 2.79}, "S2": {"Vzz_1e21_V_per_m2": -3.22, "asymmetry": 0.0, "Vzz_axis": "along c", "isotope": "33S", "quadrupole_coupling_size_MHz": 5.4, "highest_NQR_line_MHz": 2.7}, "S3": {"Vzz_1e21_V_per_m2": -3.34, "asymmetry": 0.0, "Vzz_axis": "along c", "isotope": "33S", "quadrupole_coupling_size_MHz": 5.61, "highest_NQR_line_MHz": 2.8}, "S4": {"Vzz_1e21_V_per_m2": -3.47, "asymmetry": 0.0, "Vzz_axis": "along c", "isotope": "33S", "quadrupole_coupling_size_MHz": 5.82, "highest_NQR_line_MHz": 2.91}}}, "ground_state": {"method": "r²SCAN+rVV10", "program": "dft", "energy_above_hull_meV_per_atom": 21, "magnetic_order": "ferromagnetic", "kind_of_order_is_decided_in_this_method": false}, "notes_on_the_results": {"notes": ["At Ta1, Ta2, W, Se1 and Se2, a coarser mesh of k-points may change the gradient by up to a quarter, or by 0.04 × 10²¹ V/m² where it is small.", "The remaining notes are on the crystal's structure and ground state.", "The magnetic order is undecided, since the lowest states are too close to rank with confidence. DFT often gives a metal weak moments that the real one lacks, so this one's may not be real."]}, "run_times": {"this_property": ["r²SCAN+rVV10 single point with electric field gradients, 2 runs (9 atoms, spin-polarised): 86 s (1,444 k-points) and 3.6 min (2,940 k-points) on 16 vCPUs (AMD EPYC).", "r²SCAN+rVV10 single point (9 atoms, 450 k-points, spin-polarised): 7.1 min on 16 vCPUs (AMD EPYC).", "Together these used 3.2 vCPU-hours."]}}